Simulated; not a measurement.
{"formula": "CaYPd2Al4", "space_group": "Amm2", "property": "optical response and colour of a metal", "method": {"name": "r²SCAN", "program": "dft", "known_error": "In our tests on 21 metals, its reflectance near 633 nm missed the measured one by 4 percentage points in the median, but by 19 to 28 in copper, TiN and AuAl₂, and in an earlier test by 38 in VN."}, "notes": ["The spectrum is that of independent particles, without local fields or spin–orbit coupling. The free electrons' damping isn't calculated, but taken as 0.1 eV. The transitions between bands are smeared by 0.1 eV, and their lifetimes, which would smooth peaks and dips, are left out.", "A reflectance is a flat surface's at normal incidence, and the colour is that of its mirror reflection in daylight. They and ε are means over polarisations. The film is free-standing and has that mean ε, and the sunlight is AM1.5G. The sphere is far smaller than the wavelength, and a value for a range is a mean over photon energy.", "The lowest plasmon is taken as the first energy at which ε₁ rises through zero with an ε₂ under 2, or under 5 if that zero is sharp. The strongest peak of energy loss can lie far higher. Over 8 eV ε₁ often grazes zero, so the plasmon can be many eV wide, and another zero could have counted. Its energy hasn't been tested against measurement."], "values": {"unscreened_plasma_energy_of_free_electrons_eV": 4.23, "least_unscreened_plasma_energy_over_polarisations_eV": 3.82, "polarisation_of_plasmon_and_onset": "along b", "lowest_plasmon_eV": 14.26, "interband_onset_eV": null, "reflectance_percent": {"450 nm": 54, "550 nm": 52, "633 nm": 55, "650 nm": 54}, "permittivity_at_633_nm": {"ε1": -2.4, "ε2": 18}, "interband_ε2": {"0.5 eV": 64, "0.75 eV": 44, "1 eV": 26, "1.25 eV": 16, "1.5 eV": 20, "2 eV": 17, "3 eV": 10, "5 eV": 5.8}, "plasmonic_quality_−ε1/ε2_at_633_nm": 0.13, "colour_CIELAB": {"L*": 78, "a*": 2, "b*": -1, "C*": 2}, "sunlight_absorbed_by_an_opaque_piece_percent": 41, "daylight_through_a_10_nm_film_percent": 28, "width_of_hyperbolic_range_eV": 0.0, "absorption_of_a_small_sphere_in_water_um2_per_um3": {"400 to 700 nm": 19, "700 to 1350 nm": 6.7}, "mean_interband_ε2_from_800_to_2500_nm": 31}, "structure": {"cell": {"a": 7.1, "b": 4.239, "c": 10.318}, "sites": [["Ca", "2a", 0, 0, 0], ["Y", "2b", 0.5, 0, 0.1264], ["Pd", "2a", 0, 0, 0.2769], ["Pd", "2b", 0.5, 0, 0.8484], ["Al", "4c", 0.1956, 0, 0.7177], ["Al", "4c", 0.3066, 0, 0.4095]], "relaxed_in": "r²SCAN", "starting_structure": "a calculated one from the Open Quantum Materials Database"}, "ground_state": {"method": "r²SCAN", "program": "dft", "energy_above_hull_meV_per_atom": 12, "magnetic_order": "none"}, "notes_on_the_results": {"notes": ["The free electrons' plasma energy is 4.23 eV (3.8 along a, 4.8 along b and 4.0 along c). The plasmon is given for light polarised along b, where the crystal conducts best. That polarisation's ε₁ first rises through zero at 3.59 eV, but with an ε₂ of 7.3 that is too damped to count as a plasmon. The lowest zero that is sharp, or has little loss, is the plasmon at 14.26 eV.", "For light polarised along b, the ε₂ of the transitions between bands is already over 1 at 0.3 eV, the lowest energy that is looked at, so no onset is given. A clear window, in which it stays under 1 just above the plasmon, is looked for only where the plasmon lies under 5 eV.", "At 633 nm, depending on the polarisation, it reflects 51% along a, 56% along b and 57% along c, a contrast of 6 points.", "The absorption of a small sphere of it in water has no strong, clear peak between 0.5 and 5 eV, but rises to 77 μm² per μm³ by 5 eV. The sphere's plasmon needs ε₁ near −3.5 and a small ε₂.", "From 5.02 eV to 6.06 eV, ε₁ is negative for one polarisation and positive for another, and that is the widest of several such stretches. But to count as hyperbolic it has to be larger in size than ε₂ in both, and no such range is 0.05 eV wide. Within that stretch it comes nearest at 5.88 eV, where ε is −1.8 + 4.2i along a, −3.1 + 5.8i along b and 0.55 + 5.6i along c."]}, "run_times": {"this_property": ["r²SCAN single point with independent-particle optics (8 atoms, 360 k-points, 102 bands, k·p interpolation between the k-points): 1.8 min on 4 vCPUs (AMD EPYC)."]}}